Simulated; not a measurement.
{"formula": "Ti3TeS8", "space_group": "R-3m", "property": "lattice thermal conductivity", "of": {"temperature_K": 300}, "method": {"name": "harmonic phonons by finite displacements in r²SCAN+rVV10", "program": "Our DFT code for the forces and phonopy 4.13 for the interpolation, with our own scripts for the force constants and sums", "known_error": "In our tests of r²SCAN, 11 of 136 crystals with a measured structure had an imaginary mode, and in 7 crystals whose lowest mode was at 20i to 73i cm⁻¹, VASP's lay within 9 cm⁻¹ of it."}, "notes": ["The values leave out spin–orbit coupling.", "The remaining notes are on the crystal's structure and ground state.", "Without spin–orbit coupling, a narrow gap in r²SCAN+rVV10 of a compound of Sb, Te, Hg or Tl can be too wide as well as too narrow."], "caution": "Some of these results are doubtful; see the notes after them.", "structure": {"cell": {"a": 7.069, "c": 17.687}, "sites": [["Ti", "9d", 0.5, 0, 0.5], ["Te", "3b", 0, 0, 0.5], ["S", "6c", 0, 0, 0.2442], ["S", "18h", 0.1582, 0.8418, 0.0871]], "relaxed_in": "r²SCAN+rVV10", "starting_structure": "a calculated one from the Alexandria database"}, "values": {"conductivity_W_per_m_K": null}, "ground_state": {"method": "r²SCAN+rVV10", "program": "our DFT code", "energy_above_hull_meV_per_atom": 60, "magnetic_order": "none"}, "notes_on_the_results": {"notes": ["No conductivity was calculated, since the Boltzmann equation needs every phonon to be real.", "There are imaginary modes at 4 of the 4 wavevectors that were calculated. The lowest calculated mode is 62i cm⁻¹ at Γ. It has 87% of its kinetic energy on Ti. Ti moves furthest. So the crystal would distort at 0 K, unless zero-point motion prevents it. Heat can make such a structure stable, which harmonic phonons can't show.", "The remaining notes are on the crystal's structure and ground state.", "The crystal's relaxation began in space group C2/m with 12 atoms in the primitive cell, and ended within 0.03 Å of the higher symmetry of space group R-3m."]}, "run_times": {"this_property": ["Our DFT code, r²SCAN+rVV10 single point (12 atoms, 6×6×6 k-mesh): 17 s on 4 vCPUs (Intel Xeon).", "Our DFT code, r²SCAN+rVV10 single point, 40 runs: from 13 s (12 atoms, 6×6×6 k-mesh) to 2.3 min (24 atoms, 108 k-points) on 16 vCPUs, summing to 21 min.", "Our DFT code, r²SCAN DFPT permittivity and Born charges with their ground state (12 atoms, 144 k-points, further k-points of its own for the field's response): 89 s on 16 vCPUs (AMD EPYC).", "phonopy, phonon spectrum and thermal properties from given force constants (12 atoms): 4 s on 4 vCPUs (AMD EPYC).", "phonopy, phonon density of states from given force constants (12 atoms): 2 s on 4 vCPUs (AMD EPYC).", "Together these used 5.9 vCPU-hours."]}}